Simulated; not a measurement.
{"formula": "Zr4AuC3", "space_group": "P6_3/mmc", "property": "Bader charges", "method": {"name": "r²SCAN, with Bader's analysis of the density", "program": "our DFT code", "known_error": "In our tests on over 100 crystals, our DFT code's and VASP's mean charges of an element differed by 0.01 e in the median, and by about 0.3 e at most, in perchlorates, where our DFT code's match a calculation with all the electrons."}, "notes": ["Sites are numbered by element in the order of the structure's list, and are given only where an element's atoms differ by 0.05 e or more.", "A Bader charge is not an oxidation state: in a salt it's usually smaller, and in an alloy it also counts how the atoms share the space.", "Our own script averages the atoms' charges, and gives any maximum of the density on a bond between two like atoms of a non-metal or metalloid to those atoms.", "Electrons between the atoms, as in an electride, count as an atom's unless the density has a maximum there.", "The values leave out spin–orbit coupling."], "caution": "The crystal's structure or ground state is in some doubt; see the notes after the results.", "structure": {"cell": {"a": 3.357, "c": 24.67}, "sites": [["Zr", "4e", 0, 0, 0.1604], ["Zr", "4f", "1/3", "2/3", 0.0531], ["Au", "2c", "1/3", "2/3", 0.25], ["C", "2a", 0, 0, 0], ["C", "4f", "1/3", "2/3", 0.6124]], "relaxed_in": "r²SCAN", "starting_structure": "a calculated one from the Open Quantum Materials Database"}, "values": {"mean_charges_e": {"Zr": 1.88, "Au": -1.3, "C": -2.08}, "charges_of_unlike_sites_e": {"Zr1": 1.81, "Zr2": 1.95}, "mean_basin_volumes_Å3": {"Zr": 12.4, "Au": 26.4, "C": 14.8}}, "ground_state": {"method": "r²SCAN", "program": "our DFT code", "energy_above_hull_meV_per_atom": 10, "magnetic_order": "ferromagnetic", "kind_of_order_is_decided_in_this_method": false}, "notes_on_the_results": {"notes": ["The remaining notes are on the crystal's structure and ground state.", "DFT often gives a metal weak moments that the real one lacks, so this one's may not be real.", "The moments vanish in a run with spin–orbit coupling, so the magnetic order that is given may exist only without it."]}, "run_times": {"this_property": ["Our DFT code, r²SCAN single point with Bader charges (16 atoms, 450 k-points, spin-polarised): 32 s on 16 vCPUs (AMD EPYC)."]}}